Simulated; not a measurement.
{"formula": "Rb6HgS4", "space_group": "P6_3mc", "property": "lattice thermal conductivity", "of": {"temperature_K": 300}, "method": {"name": "the phonons' Boltzmann equation with three-phonon, four-phonon and isotope scattering, and wave-like tunnelling between branches, on forces from r²SCAN+rVV10", "program": "The DFT code, phono3py 4.13 and FourPhonon 1.3, with our own scripts for the force constants", "known_error": "In our tests near 300 K, some in PBEsol, crystals that were too anharmonic for this method or had imaginary modes came out at 0.3 to 4 times the measured value."}, "notes": ["The crystal is taken as perfectly ordered, and any mixing of its elements on one kind of site, as in a solid solution, would usually lower the conductivity, and greatly if their masses differ widely.", "An element's sites are numbered in the order in which the structure lists them.", "Wavevectors q are in the reciprocal axes of the conventional cell.", "The values leave out spin–orbit coupling.", "The remaining notes are on the crystal's structure and ground state.", "The gap in r²SCAN+rVV10 is typically 20 to 30% too narrow, by our tests."], "caution": "Some of these results are doubtful; see the notes after them.", "values": {"conductivity_W_per_m_K": null}, "structure": {"cell": {"a": 10.343, "c": 7.876}, "sites": [["Rb", "6c", 0.1488, 0.8512, 0], ["Rb", "6c", 0.4732, 0.5268, 0.3212], ["Hg", "2b", "1/3", "2/3", 0.6987], ["S", "2b", "1/3", "2/3", 0.0344], ["S", "6c", 0.1937, 0.8063, 0.5999]], "relaxed_in": "r²SCAN+rVV10", "starting_structure": "a calculated one from the Materials Project"}, "ground_state": {"method": "r²SCAN+rVV10", "program": "dft", "energy_above_hull_meV_per_atom": 0, "magnetic_order": "none"}, "notes_on_the_results": {"notes": ["The conductivity isn't settled, since in displacements as large as thermal motion's at 300 K the cubic forces are 32.3% of the harmonic ones, and we trust force constants of the lattice at rest only up to 30%. Its phonons' widths are on average 4.5% of their frequencies. The fitted force constants give no imaginary phonon.", "The solution itself came to 0.73 W/(m K), as a mean over directions. That and the figures below may be far off, and count as no values. In our tests, crystals that were too anharmonic mostly came out at 0.4 to 0.9 times their measured conductivities, but CuI at 4 times. The force constants were fitted to the forces in 64 randomly displaced supercells, with Born charges found by perturbation theory with r²SCAN.", "By direction, the solution came to 0.72 W/(m K) in the plane of a and b, and 0.75 along c.", "The heat capacity is 1.21 MJ/(m³ K). In displacements as large as classical thermal motion's, the cubic forces are 32% of the harmonic ones. The strongest bonds set that figure, which says little of a loosely held atom. Over all the modes, most of which carry little heat, the phonons' widths are on average 4.5% of their frequencies. Four-phonon collisions make 10% of the scattering of those that carry the heat.", "Half of the heat is carried by phonons below 23 cm⁻¹, and nine tenths below 50, in a spectrum that reaches 251 and whose widest gap runs from 108 to 144. Half is carried by free paths of over 25 nm, in modes that hold 0.52% of the heat capacity. Half is carried by phonons that are faster than 1.4 km/s, and half by those that live longer than 16 ps. These medians follow whichever modes still carry the heat, so more scattering can raise them.", "By frequency, in steps of 10 cm⁻¹ from zero, the shares of the heat are 11, 34, 24, 13, 8, 3, 2 and 1%, with 5% above 80. By branch, counted from the lowest at each wavevector, the first 6 carry 25, 23, 29, 2, 2 and 3%, and the other 60 together 16%.", "These are the 8 modes with the largest shares of the heat on this mesh of 343 wavevectors, each with its number of equivalent wavevectors, its frequency, speed and lifetime, and their joint share: branch 3 at q = (1/7, 0, 0), ×6, 17 cm⁻¹, 3.1 km/s, 32 ps, 8.7%; branch 3 at q = (1/7, 0, 1/7), ×12, 24 cm⁻¹, 2.7 km/s, 17 ps, 6.7%; branch 1 at q = (1/7, 0, 1/7), ×12, 12 cm⁻¹, 1.4 km/s, 57 ps, 6.2%; branch 2 at q = (1/7, 0, 0), ×6, 9 cm⁻¹, 1.6 km/s, 60 ps, 4.3%; branch 1 at q = (1/7, 0, 0), ×6, 9 cm⁻¹, 1.6 km/s, 52 ps, 3.6%; branch 2 at q = (1/7, 0, 1/7), ×12, 13 cm⁻¹, 1.5 km/s, 29 ps, 3.6%; branch 3 at q = (0, 0, 1/7), ×2, 16 cm⁻¹, 2.6 km/s, 42 ps, 3.4%; branch 3 at q = (1/7, 1/7, 0), ×6, 28 cm⁻¹, 2.6 km/s, 15 ps, 2.2%. The modes nearest Γ also stand for the longer waves that the mesh misses, so their shares, and those of the lowest frequencies, depend on the mesh.", "It would be 10% higher without four-phonon scattering, the same with one isotope of each element, and the same by relaxation times. Tunnelling between modes gives 19% of it, or 0.14 W/(m K), which is left out of the shares of the heat above. Our own correction for the longest sound waves, which phono3py's mesh samples poorly, gives 13% of the conductivity. In grains of 100 nm, whose walls scatter every phonon, it is 0.57 W/(m K), or 78% as much. That includes 0.14 W/(m K) of tunnelling, which was calculated again with the walls' scattering added to the modes' widths. Of the heat in those grains, tunnelling aside, half is carried below 24 cm⁻¹ and nine tenths below 62, and the lowest three branches carry 69%. With tunnelling, the conductivity within such a grain is 0.56 W/(m K) along a, 0.56 along b and 0.59 along c. Tunnelling isn't calculated again for the mean values without four-phonon scattering and with one isotope of each element, but is held at 0.14 W/(m K).", "By the fitted force constants, the lowest optical mode at Γ is 42 cm⁻¹, moving the atoms mostly perpendicular to c, with 82% of its kinetic energy on Rb (58% on Rb1 and 24% on Rb2) and 12% on S; and the lowest mode of the waves that double the cell, at M, is 23 cm⁻¹, moving the atoms mostly perpendicular to c, with 54% of its kinetic energy on Rb (27% on Rb1 and 26% on Rb2), 33% on Hg and 13% on S. Under 40 cm⁻¹ the fit can be off by tens of cm⁻¹, and can hide a weak instability. A mode can be low because its atoms are heavy, so these shares needn't show which atom is held most loosely.", "At 300 K its phonons are strongly damped. Heat then also shifts their frequencies, which is left out, and can change the value by a third or more.", "A separate calculation of its harmonic spectrum, by frozen waves, found no imaginary mode at its own wavevectors."]}, "run_times": {"this_property": ["Drawing of randomly displaced supercells: 1 s on 4 vCPUs (AMD EPYC).", "r²SCAN+rVV10 single point, 68 runs: from 11 s (66 atoms, 4 k-points) to 71 s (110 atoms, 2×2×2 k-mesh) on 16 vCPUs (AMD EPYC), summing to 28 min.", "r²SCAN DFPT permittivity and Born charges with their ground state (22 atoms, 36 k-points, further k-points of its own for the field's response): 36 s on 16 vCPUs (AMD EPYC).", "phono3py and FourPhonon, phonon Boltzmann transport with three-phonon scattering and randomly sampled four-phonon processes, after a fit of force constants to given forces (22 atoms, 343 three-phonon q-points): 3.3 min on 16 vCPUs (AMD EPYC).", "Together these used 8.4 vCPU-hours."]}}